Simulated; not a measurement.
{"formula": "Yb2W2C3", "space_group": "C2/m", "property": "plasma frequency and Fermi velocity", "method": {"name": "r²SCAN", "program": "The DFT code and BoltzTraP2 26.3.1", "known_error": "In our tests on 28 metals, its plasma frequencies missed the measured ones by 13% in the median and were mostly too high, most of all in the magnets Fe and FeSn, at 1.7 and 2.6 times the measured."}, "notes": ["BoltzTraP2 interpolated the bands from 1429 irreducible k-points. The sums over the Fermi surface are at 300 K, without spin–orbit coupling. The plasma frequency is Drude's, unscreened. All electrons are taken to have one mean free path λ, which isn't calculated. Correlations that make electrons heavier are left out.", "These are the figures of the magnetic order that is given, and can change much with that order.", "The remaining notes are on the crystal's structure and ground state.", "r²SCAN binds trivalent Yb too weakly, by about 0.6 eV for each Yb atom beyond its usual error, and divalent YbCl₂ by 0.4, in our tests against measurement. It also puts Yb's filled 4f levels too high, which narrows the gap of a compound of divalent Yb or closes it."], "caution": "The crystal's structure or ground state is in some doubt; see the notes after the results.", "structure": {"cell": {"a": 11.174, "b": 3.397, "c": 5.654, "beta": 107.08}, "sites": [["Yb", "4i", 0.3884, 0, 0.6759], ["W", "4i", 0.1509, 0, 0.8736], ["C", "2a", 0, 0, 0], ["C", "4i", 0.2765, 0, 0.2397]], "relaxed_in": "r²SCAN", "starting_structure": "a guess, made by putting other elements into another crystal's structure, and relaxing or resizing it with learned potentials"}, "values": {"plasma_frequency_eV": 2.41, "rms_fermi_velocity_1e5_m_per_s": 1.72, "resistivity_times_mean_free_path_1e-16_ohm_m2": 22.3, "lowest_plasma_frequency_eV": 1.81, "highest_plasma_frequency_eV": 3.11, "resistivity_times_mean_free_path_along_best_axis_1e-16_ohm_m2": 14.4, "resistivity_times_mean_free_path_along_worst_axis_1e-16_ohm_m2": 34.1, "spin_polarisation_of_current_percent": 50}, "ground_state": {"method": "r²SCAN", "program": "dft", "energy_above_hull_meV_per_atom": 0, "magnetic_order": "ferromagnetic", "kind_of_order_is_decided_in_this_method": false}, "notes_on_the_results": {"notes": ["The plasma frequency is 3.11 eV along b, 2.13 at 6° from c and 1.81 at 6° from the normal to the bc plane, with a root mean square of 2.41.", "The resistivity times λ is 14.4 × 10⁻¹⁶ Ω m² along b, 28.1 at 3° from c and 34.1 at 3° from the normal to the bc plane, with a harmonic mean of 22.3.", "The mean plasma frequency is 2.09 eV for the majority spin and 1.21 eV for the minority spin, which add in squares. In these sums the two spins have 0.12 and 0.98 states per eV and atom, with root-mean-square velocities of 4.45 and 0.91 × 10⁵ m/s. With one relaxation time, the current's spin polarisation is 50%, in favour of the majority spin.", "The remaining notes are on the crystal's structure and ground state.", "The magnetic order is undecided, since the lowest states are too close to rank with confidence. DFT often gives a metal weak moments that the real one lacks, so this one's may not be real.", "Spin–orbit coupling takes the ground state's density of states at the Fermi level from 1.03 to 1.62 per eV per atom. So large a change may come from a sharp peak, and is then unreliable.", "Spin–orbit coupling takes the ground state's largest spin moment from 0.37 to 0.23 μB."]}, "run_times": {"this_property": ["r²SCAN single point with band energies, 6 runs (7 atoms, 960 k-points, spin-polarised): from 27 s (bands at 715 k-points) to 72 s (bands at 531 k-points) on 16 vCPUs (Intel Xeon), summing to 3.8 min.", "BoltzTraP2, band interpolation and Boltzmann transport, 3 runs (7 atoms): from 7 s (15 bands, 218 irreducible k-points) to 12 s (15 bands, 1,429 irreducible k-points) on 4 vCPUs (Intel Xeon), summing to 26 s.", "Together these used 63 vCPU-minutes."]}}